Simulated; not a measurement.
{"formula": "Sr3SeF3", "space_group": "R-3", "property": "relaxed structure and formation energy", "method": {"name": "r²SCAN", "program": "dft", "known_error": "On oxides and halides in our tests, it missed measured formation enthalpies by 0.07 eV per atom and volumes by 1% on average. Its competing phases and elements may have used any of our builds. Put on one zero, their energies agreed within 0.13 meV per atom in nine of ten, but about one magnetic run in fifty ended in another state."}, "notes": ["A learned potential took the relaxation's first steps, and DFT finished it. No distortion of lower symmetry was looked for, except any that an order of spins or orbitals brings, so the crystal may be unstable against one.", "The hull is built from a list of measured and predicted phases of these elements, in the same method. Most of those were relaxed by a learned potential and then loosely by DFT, which in a few left the potential's cell as it was.", "The formation energy is relative to fcc Sr (ferromagnetic in r²SCAN, unlike the real metal; the moments lower that metal by about 8 meV per Sr atom), trigonal Se and F₂ molecules.", "Our list of phases has no other structure of this formula, so none was compared."], "structure": {"cell": {"a": 7.284, "c": 21.085}, "sites": [["Sr", "18f", 0.0004, 0.3274, 0.0881], ["Se", "6c", 0, 0, 0.3333], ["F", "18f", 0.002, 0.3322, 0.2057]], "relaxed_in": "r²SCAN", "before_relaxation": {"source": "a calculated one from the Alexandria database", "space_group": "R-3", "cell": {"a": 7.35, "c": 21.247}, "sites": [["Sr", "18f", 0.0002, 0.3273, 0.0876], ["Se", "6c", 0, 0, 0.3334], ["F", "18f", 0.0005, 0.3327, 0.206]]}}, "values": {"formation_energy_eV_per_atom": -3.327, "energy_above_hull_meV_per_atom": 78, "cohesive_energy_eV_per_atom": 4.83, "band_gap_eV": 0.94, "gap_is_direct": false, "least_direct_gap_eV": 1.19, "density_g_per_cm3": 4.1, "volume_Å3_per_atom": 23.07, "magnetic_order": "none", "dimensions_of_bonding": 3, "is_polar": false, "nearest_neighbours_Å": {"Sr–F": 2.48, "Sr–Se": 3.07}, "neighbours": {"Sr": "4 F at 2.48 to 2.59 Å and 2 Se at 3.07 and 3.08 Å", "Se": "6 Sr (3 at 3.07 and 3 at 3.08 Å)", "F": "4 Sr at 2.48 to 2.59 Å"}, "lowest_mixture_of_other_formulas": [{"formula": "SrF2", "space_group": "Fm-3m", "share_of_atoms": 0.643, "formation_energy_eV_per_atom": -4.24, "structure_is_from": "the Materials Project"}, {"formula": "SrSe", "space_group": "Fm-3m", "share_of_atoms": 0.286, "formation_energy_eV_per_atom": -2.376, "structure_is_from": "the Materials Project"}, {"formula": "Sr", "share_of_atoms": 0.071}], "energy_above_that_mixture_meV_per_atom": 78}, "notes_on_the_results": {"notes": ["Through its 2 Se and 4 F, Sr shares edges with 8 Sr, and corners with 6 Sr (Sr–F/Se–Sr 92 to 179°).", "No moments survive from a start with parallel spins.", "The band gap is indirect, from the zone-boundary point k = (0, 0.5, 1) to the zone-boundary point k = (0, 0, 1.5). The least direct gap lies at a point near k = (0.04, 0.22, 1.46). Here k is in the reciprocal axes of the conventional cell.", "At its size, the gap in r²SCAN is typically 20 to 40% too narrow, by our tests, and can be under half the real one."]}, "run_times": {"relaxation_and_ground_state": ["The learned potential PET-MAD, first guess at the structure, which DFT may not use (14 atoms): 15 s on 4 vCPUs (AMD EPYC).", "r²SCAN single point, 2 runs (14 atoms): 16 s (50 k-points, spin-polarised) and 17 s (5×5×5 k-mesh) on 4 vCPUs (AMD EPYC).", "r²SCAN relaxation (14 atoms, 4×4×4 k-mesh, 4 steps): 8 s on 16 vCPUs (AMD EPYC).", "r²SCAN single point with band energies, 3 runs (14 atoms, 81 k-points): from 8 s (bands at 38 k-points) to 12 s (bands at 90 k-points) on 16 vCPUs (AMD EPYC), summing to 30 s.", "Together these used 13 vCPU-minutes."]}}